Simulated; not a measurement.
{"formula": "Sn3S", "space_group": "Pmm2", "property": "phonon spectrum", "method": {"name": "harmonic phonons by finite displacements in r²SCAN+rVV10", "program": "Our DFT code for the forces and phonopy 4.13 for the interpolation, with our own scripts for the force constants and sums", "known_error": "In our tests of r²SCAN, 11 of 136 crystals with a measured structure had an imaginary mode, and in 7 crystals whose lowest mode was at 20i to 73i cm⁻¹, VASP's lay within 9 cm⁻¹ of it."}, "notes": ["The force constants are from frozen waves at 8 distinct wavevectors, on a superlattice that is at least 8 Å across.", "The electrons are smeared by 0.15 eV, which weakens any anomaly that comes from the Fermi surface.", "The zone's boundary is listed only where a wave doubles the cell.", "In a metal an imaginary mode can depend on the functional: in our test on a compound without moments, one of about 70i cm⁻¹ in r²SCAN was a real 75 in PBEsol.", "The k-points can move a metal's low modes far: in our tests a denser mesh raised one by half in one metal, and made a large imaginary one real in another.", "The dispersion's lines are in the reciprocal axes of the conventional cell, and run from Γ up to the wave that doubles the primitive cell. A point with * is interpolated, which is least sure for the lowest branches, and can make a real mode imaginary. On a superlattice under 10 Å across, a low mode with * can be off by half or more, as one was in our test of HfVGe.", "A negative frequency is an imaginary one.", "Wavevectors q are in the reciprocal axes of the conventional cell.", "The values leave out spin–orbit coupling."], "caution": "Some of these results are doubtful; see the notes after them.", "values": {"has_imaginary_modes": true, "most_imaginary_frequency_cm-1": -91, "most_imaginary_at": "Γ", "highest_frequency_cm-1": 233, "optical_frequencies_at_gamma_cm-1": [-91, 43, 54, 85, 134, 143, 147, 172, 196], "frequencies_at_zone_boundary_cm-1": {"q = (0, 0, 1/2)": [-85, 40, 41, 69, 88, 99, 110, 122, 122, 168, 194, 233], "q = (1/2, 0, 0)": [-83, 49, 59, 83, 87, 104, 107, 125, 131, 168, 204, 221], "q = (1/2, 0, 1/2)": [-73, 37, 40, 43, 73, 78, 88, 150, 152, 159, 159, 169], "q = (0, 1/2, 0)": [33, 37, 43, 45, 78, 117, 117, 134, 145, 147, 177, 196], "q = (0, 1/2, 1/2)": [37, 45, 96, 96, 101, 121, 122, 125, 137, 169, 195, 230], "q = (1/2, 1/2, 1/2)": [45, 48, 55, 70, 88, 113, 124, 149, 150, 151, 157, 163], "q = (1/2, 1/2, 0)": [49, 56, 98, 106, 107, 120, 127, 130, 145, 167, 206, 217]}, "dispersion_cm-1": {"(ζ, 0, 0)": {"ζ = 0": [-91, 0, 0, 0, 43, 54, 85, 134, 143, 147, 172, 196], "ζ = 1/8*": [-90, 10, 18, 39, 55, 62, 85, 136, 142, 159, 171, 197], "ζ = 1/4*": [-87, 30, 33, 68, 74, 83, 84, 136, 138, 170, 187, 199], "ζ = 3/8*": [-84, 44, 50, 83, 83, 94, 100, 129, 135, 168, 202, 211], "ζ = 1/2": [-83, 49, 59, 83, 87, 104, 107, 125, 131, 168, 204, 221]}, "(0, ζ, 0)": {"ζ = 0": [-91, 0, 0, 0, 43, 54, 85, 134, 143, 147, 172, 196], "ζ = 1/8*": [-73, 12, 12, 32, 44, 55, 98, 134, 143, 147, 169, 196], "ζ = 1/4*": [10, 23, 25, 44, 50, 69, 131, 134, 140, 146, 160, 196], "ζ = 3/8*": [30, 32, 44, 45, 69, 94, 133, 134, 145, 149, 165, 196], "ζ = 1/2": [33, 37, 43, 45, 78, 117, 117, 134, 145, 147, 177, 196]}, "(0, 0, ζ)": {"ζ = 0": [-91, 0, 0, 0, 43, 54, 85, 134, 143, 147, 172, 196], "ζ = 1/8*": [-91, 16, 22, 29, 49, 60, 85, 134, 142, 155, 172, 202], "ζ = 1/4*": [-88, 29, 32, 52, 68, 75, 87, 132, 138, 170, 172, 215], "ζ = 3/8*": [-86, 38, 38, 65, 88, 89, 96, 127, 130, 169, 188, 228], "ζ = 1/2": [-85, 40, 41, 69, 88, 99, 110, 122, 122, 168, 194, 233]}}, "density_of_states": {"bin_width_cm-1": 20, "percent_of_modes": [1, 5, 13, 11, 13, 6, 12, 13, 11, 6, 4, 1], "percent_imaginary": 5.0}, "mean_frequency_cm-1": null, "zero_point_energy_meV_per_atom": null, "vibrational_entropy_J_per_K_mol_atoms": null, "isochoric_heat_capacity_J_per_K_mol_atoms": null}, "structure": {"cell": {"a": 4.168, "b": 5.879, "c": 4.324}, "sites": [["Sn", "1a", 0, 0, 0], ["Sn", "1b", 0, 0.5, 0.111], ["Sn", "1c", 0.5, 0, 0.5132], ["S", "1d", 0.5, 0.5, 0.4954]], "relaxed_in": "r²SCAN+rVV10", "starting_structure": "a calculated one from the Alexandria database"}, "ground_state": {"method": "r²SCAN+rVV10", "program": "our DFT code", "energy_above_hull_meV_per_atom": 107, "magnetic_order": "none"}, "notes_on_the_results": {"notes": ["The imaginary modes weren't calculated again with more k-points, although too few can make one where the bands are steep.", "There are imaginary modes at 4 of the 8 wavevectors that were calculated. The lowest calculated mode is 91i cm⁻¹ at Γ. It has 50% of its kinetic energy on Sn and 50% on S, and moves the atoms mostly along b. S moves furthest. So the crystal, as calculated, would distort at 0 K, unless zero-point motion prevents it. Heat can make such a structure stable, which harmonic phonons can't show.", "The sums over the modes don't count as values, since they need every mode to be real. With every imaginary mode, which is 5.0% of all, taken as a real one of the same size, the sums over the zone give a mean frequency of 111 cm⁻¹, a zero-point energy of 20.6 meV per atom, and at 298 K an entropy of 44.6 and a heat capacity of 24.2 J/(K·mol of atoms)."]}, "run_times": {"this_property": ["Our DFT code, r²SCAN+rVV10 single point (4 atoms, 1,536 k-points): 40 s on 4 vCPUs (AMD EPYC).", "Our DFT code, r²SCAN+rVV10 single point, 34 runs: from 17 s (4 atoms, 1,536 k-points) to 59 s (8 atoms, 768 k-points) on 16 vCPUs (AMD EPYC), summing to 20 min.", "phonopy, phonon spectrum and thermal properties from given force constants (4 atoms): 1 s on 4 vCPUs (Intel Xeon).", "phonopy, phonon density of states from given force constants (4 atoms): 1 s on 4 vCPUs (Intel Xeon).", "phonopy, phonon dispersion from given force constants (4 atoms): 1 s on 4 vCPUs (Intel Xeon).", "Together these used 5.3 vCPU-hours."]}}